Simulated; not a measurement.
{"formula": "Ca2IrPt3Ga4", "space_group": "P-4m2", "property": "optical response and colour of a metal", "method": {"name": "r²SCAN", "program": "dft", "known_error": "In our tests on 21 metals, its reflectance near 633 nm missed the measured one by 4 percentage points in the median, but by 19 to 28 in copper, TiN and AuAl₂, and in an earlier test by 38 in VN."}, "notes": ["The spectrum is that of independent particles, without local fields or spin–orbit coupling. The free electrons' damping isn't calculated, but taken as 0.1 eV. The transitions between bands are smeared by 0.1 eV, and their lifetimes, which would smooth peaks and dips, are left out.", "A reflectance is a flat surface's at normal incidence, and the colour is that of its mirror reflection in daylight. They and ε are means over polarisations. The film is free-standing and has that mean ε, and the sunlight is AM1.5G. The sphere is far smaller than the wavelength, and a value for a range is a mean over photon energy.", "The lowest plasmon is taken as the first energy at which ε₁ rises through zero with an ε₂ under 2, or under 5 if that zero is sharp. The strongest peak of energy loss can lie far higher. Over 8 eV ε₁ often grazes zero, so the plasmon can be many eV wide, and another zero could have counted. Its energy hasn't been tested against measurement."], "values": {"unscreened_plasma_energy_of_free_electrons_eV": 4.32, "least_unscreened_plasma_energy_over_polarisations_eV": 3.71, "polarisation_of_plasmon_and_onset": "across c", "lowest_plasmon_eV": 13.97, "interband_onset_eV": null, "reflectance_percent": {"450 nm": 58, "550 nm": 62, "633 nm": 61, "650 nm": 61}, "permittivity_at_633_nm": {"ε1": -5.3, "ε2": 20}, "interband_ε2": {"0.5 eV": 69, "0.75 eV": 67, "1 eV": 37, "1.25 eV": 26, "1.5 eV": 26, "2 eV": 20, "3 eV": 7.9, "5 eV": 5.6}, "plasmonic_quality_−ε1/ε2_at_633_nm": 0.27, "colour_CIELAB": {"L*": 83, "a*": -2, "b*": 4, "C*": 5}, "sunlight_absorbed_by_an_opaque_piece_percent": 36, "daylight_through_a_10_nm_film_percent": 25, "width_of_hyperbolic_range_eV": 0.0, "absorption_of_a_small_sphere_in_water_um2_per_um3": {"400 to 700 nm": 22, "700 to 1350 nm": 5.1}, "mean_interband_ε2_from_800_to_2500_nm": 44}, "structure": {"cell": {"a": 4.212, "c": 10.437}, "sites": [["Ca", "2g", 0, 0.5, 0.2415], ["Ir", "1a", 0, 0, 0], ["Pt", "1b", 0.5, 0.5, 0], ["Pt", "2g", 0, 0.5, 0.6345], ["Ga", "1c", 0.5, 0.5, 0.5], ["Ga", "1d", 0, 0, 0.5], ["Ga", "2g", 0, 0.5, 0.8722]], "relaxed_in": "r²SCAN", "starting_structure": "a calculated one from the Alexandria database"}, "ground_state": {"method": "r²SCAN", "program": "dft", "energy_above_hull_meV_per_atom": 0, "magnetic_order": "none"}, "notes_on_the_results": {"notes": ["The free electrons' plasma energy is 4.32 eV (4.6 across c and 3.7 along c). The plasmon is given for light polarised across c, where the crystal conducts best. That polarisation's ε₁ first rises through zero at 4.92 eV, but with an ε₂ of 4.8 that is too damped to count as a plasmon. With such a loss a zero counts only if its width is under a fifth of its energy, and this one's width is more than that energy. The lowest zero that is sharp, or has little loss, is the plasmon at 13.97 eV.", "For light polarised across c, the ε₂ of the transitions between bands is already over 1 at 0.3 eV, the lowest energy that is looked at, so no onset is given. A clear window, in which it stays under 1 just above the plasmon, is looked for only where the plasmon lies under 5 eV.", "At 633 nm, by axis, ε is −1.7 + 22i across c and −13 + 15i along c. Depending on the polarisation, it reflects 57% across c and 69% along c, a contrast of 13 points by the unrounded values.", "The absorption of a small sphere of it in water has no strong, clear peak between 0.5 and 5 eV, but rises to 66 μm² per μm³ by 5 eV. The sphere's plasmon needs ε₁ near −3.5 and a small ε₂.", "From 3.46 eV to 4.91 eV, ε₁ is negative for one polarisation and positive for another, and that is the widest of several such stretches. But to count as hyperbolic it has to be larger in size than ε₂ in both, and no such range is 0.05 eV wide. Within that stretch it comes nearest at 4.36 eV, where ε is −1.4 + 5.1i across c and 1.8 + 6.5i along c."]}, "run_times": {"this_property": ["r²SCAN single point with independent-particle optics (10 atoms, 300 k-points, 75-point k-mesh for the optics, 160 bands, k·p interpolation between the k-points): 97 s on 4 vCPUs (AMD EPYC)."]}}